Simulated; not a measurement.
{"reaction": "YCp3(OH2) → YCp3 + H2O", "what": "Loss of OH2 from aquatris(cyclopentadienyl)yttrium as a neutral molecule, in the gas", "ligands": {"Cp": "cyclopentadienyl", "OH2": "aqua"}, "about": "Each species is calculated as one uncharged molecule in vacuum, in its lowest form found, whatever its form in a real solid, liquid or vapour. Molecules are chosen to fill series, and some have never been made.", "series": ["Loss of L from YCp3L as a neutral molecule, in the gas"], "method": {"program": "The DFT code, in Gaussian basis sets, with all electrons and scalar relativity (X2C).", "structures": "Shapes, conformers and spins were searched with the learned potential OrbMol-v2. The lowest few of each spin were then relaxed in PBE0-D3(BJ), which also gave the harmonic vibrations. That used x2c-TZVPPall on C and H, and the energies' basis on other atoms.", "energies": "Single points on those structures, each with a search for lower electronic states, in x2c-TZVPPall (quadruple zeta from K on) with added diffuse functions, and with no counterpoise correction. Open shells are unrestricted, and so is a singlet where that lowers it. Each species has the spin that is lowest in ωB97M-V, which is the main method. ωB97M(2) is a double hybrid.", "CCSD(T)": "On restricted Hartree–Fock orbitals, in x2c-TZVPPall, plus MP2's change on going to x2c-QZVPPall with added diffuse functions. Hf to Hg instead have cc-pwCVTZ-PP and cc-pwCVQZ-PP, with core potentials. The valence is correlated, with any shells just under it, and the rest is frozen. It isn't extrapolated to a complete basis.", "thermal_terms": "An ideal gas at 1 bar, of rigid rotors with PBE0-D3(BJ)'s unscaled harmonic vibrations. The entropy of modes under about 100 cm⁻¹ is damped by Grimme's formula. Only one conformer counts, so entropies and free energies of floppy molecules are rough. All the methods share these terms, and the spin–orbit shift.", "charges_and_bond_orders": "Intrinsic charges and spin populations come from the DFT code's own form of intrinsic atomic orbitals, and bond orders are Wiberg–Mayer indices in similar orbitals.", "spin_orbit_coupling": "Its shift is that of self-consistent two-component PBE0, in a triple-zeta basis with spin–orbit core potentials on heavy atoms. A light degenerate radical has its first-order lowering instead, and a free F, Cl or Br atom has its hydride's shift plus that lowering (an atom's from the DFT code's built-in PBE atom)."}, "check_against_measurements": "This reaction counts as unchecked, as the check had too few cases like it. On 25 measured binding enthalpies of neutral ligands (mostly CO on transition metals, and amines and ethers on group 13), ωB97M-V is off by a mean of 13 kJ/mol (12%), and misses the marks that were set beforehand.", "check_of_the_search": "Of 139 random reactions that were searched again, with 2.5 times the effort and other random starts, 0 of 263 species and 2 of 32 saddles came out over 4 kJ/mol lower. The largest fall in a barrier was 41 kJ/mol (13%). The reaction enthalpies moved by a mean of 0.1 kJ/mol (0.04%). That leaves out 1 whose repeat hadn't ended.", "products_less_reactants": {"enthalpy_at_298_K_kJ_per_mol": {"ωB97M-V": 52.1, "PBE0-D3(BJ)": 47.1, "r²SCAN-D4": 53.9, "ωB97M(2)": 50.3, "CCSD(T)": 50.1}, "agreement": "The 5 values agree on its sign. They span 7 kJ/mol, or 13% of ωB97M-V's.", "its_parts_kJ_per_mol": {"ωB97M-V electronic energy": 57.9, "spin–orbit shift": 0.0, "PBE0-D3(BJ) zero-point energy": -7.2, "heating to 298 K": 1.4}, "PBE0-D3(BJ)_entropy_at_298_K_J_per_mol_K": 118, "ωB97M-V_Gibbs_energy_at_1_bar_kJ_per_mol": {"298 K": 17, "500 K": -7, "700 K": -30}, "D3(BJ)_dispersion's_part_of_PBE0's_value_kJ_per_mol": 11.8}, "the_broken_bond_in_PBE0-D3(BJ)": {"ligand": "OH2", "distances_Å": {"Y–O": 2.474}, "bond_order": 0.28, "relaxed_force_constant_N_per_m": 53, "ligand's_intrinsic_charge_e": 0.11, "ligand's_Bader_charge_e": 0.01, "electronic_energy_to_part_the_unrelaxed_fragments_kJ_per_mol": 67, "their_relaxation_afterwards_kJ_per_mol": {"the rest": -14, "the ligand": 0}}, "ceilings_on_the_rate": {"method": "A rough ceiling, as no path was searched: the equilibrium constant, times the rate at which the two products would rejoin if every collision of hard spheres 5 Å across did so, and at most kT/h. A barrier to rejoining, a change of spin or the need to line up makes the real rate lower, perhaps by powers of ten. It's the forward rate alone, in the high-pressure limit, so a small molecule at a reactor's pressure can be far slower, and a surface far faster. The rates aren't checked against measurements, and an error of 10 kJ/mol changes one 8-fold at 300 °C. The methods share their entropies, whose error can be tenfold too, and isn't in the spread.", "200 °C": {"log10_of_the_rate_per_s": {"ωB97M-V": 10.4, "PBE0-D3(BJ)": 10.9, "r²SCAN-D4": 10.2, "ωB97M(2)": 10.6, "CCSD(T)": 10.6}, "spread_across_methods_in_powers_of_ten": 0.7, "in_ωB97M-V": {"set_by": "the products' parting", "ΔH_kJ_per_mol": 50, "log10_of_the_prefactor_of_exp(−ΔH/RT)_per_s": 15.9}}, "300 °C": {"log10_of_the_rate_per_s": {"ωB97M-V": 11.3, "PBE0-D3(BJ)": 11.8, "r²SCAN-D4": 11.2, "ωB97M(2)": 11.5, "CCSD(T)": 11.5}, "spread_across_methods_in_powers_of_ten": 0.6, "in_ωB97M-V": {"set_by": "the products' parting", "ΔH_kJ_per_mol": 48, "log10_of_the_prefactor_of_exp(−ΔH/RT)_per_s": 15.7}}, "400 °C": {"log10_of_the_rate_per_s": {"ωB97M-V": 12.0, "PBE0-D3(BJ)": 12.3, "r²SCAN-D4": 11.8, "ωB97M(2)": 12.1, "CCSD(T)": 12.1}, "spread_across_methods_in_powers_of_ten": 0.5, "in_ωB97M-V": {"set_by": "the products' parting", "ΔH_kJ_per_mol": 47, "log10_of_the_prefactor_of_exp(−ΔH/RT)_per_s": 15.6}}}, "species": [{"species": "YCp3(OH2)", "name": "aquatris(cyclopentadienyl)yttrium", "formula": "C15H17OY", "spin": "singlet", "starts_relaxed": {"by the learned potential": 48, "by DFT, until clearly higher": 2}, "in_PBE0-D3(BJ)": {"bonds_to_the_centre": [{"ligand": "Cp", "count": 1, "binds": "by 5 of its 5 possible donor atoms", "distances_Å": {"Y–C": [2.68, 2.688, 2.723, 2.746, 2.756]}, "sum_of_those_bonds'_orders": 0.93, "ligand's_intrinsic_charge_e": -0.46}, {"ligand": "Cp", "count": 1, "binds": "by 5 of its 5 possible donor atoms", "distances_Å": {"Y–C": [2.674, 2.681, 2.715, 2.759, 2.766]}, "sum_of_those_bonds'_orders": 0.93, "ligand's_intrinsic_charge_e": -0.45}, {"ligand": "Cp", "count": 1, "binds": "by 5 of its 5 possible donor atoms", "distances_Å": {"Y–C": [2.665, 2.669, 2.671, 2.698, 2.712]}, "sum_of_those_bonds'_orders": 0.99, "ligand's_intrinsic_charge_e": -0.42}, {"ligand": "OH2", "count": 1, "distances_Å": {"Y–O": 2.474}, "bond_order": 0.28, "relaxed_force_constant_N_per_m": 53, "ligand's_intrinsic_charge_e": 0.11}], "angles_degrees": {"Cp–Y–Cp": [118, 119], "Cp–Y–O": [95, 96, 99]}, "centre's_charge_e": {"intrinsic": 1.22, "Bader": 1.98}, "dipole_moment_D": 2.89, "highest_filled_level_eV": -5.46, "orbital_gap_eV": 4.61, "zero_point_energy_kJ_per_mol": 725.0, "entropy_at_298_K_J_per_mol_K": 555, "strongest_harmonic_infrared_bands_[cm⁻¹,km/mol]": [[406, 367], [789, 269], [792, 218], [803, 162], [3911, 90]], "atoms_Å": "Y 0.000 0.000 0.000; C -0.683 -2.570 -0.586; C -1.440 -1.805 -1.505; C -2.399 -1.079 -0.786; C -2.229 -1.370 0.581; C -1.183 -2.310 0.699; H 0.115 -3.255 -0.831; H -1.356 -1.830 -2.585; H -3.128 -0.405 -1.206; H -2.827 -0.982 1.393; H -0.832 -2.750 1.618; C 2.597 -0.875 0.376; C 1.828 -1.623 1.279; C 1.293 -0.734 2.231; C 1.764 0.561 1.930; C 2.557 0.481 0.774; H 3.195 -1.285 -0.429; H 1.668 -2.689 1.243; H 0.670 -1.002 3.072; H 1.548 1.457 2.491; H 3.067 1.302 0.292; C -0.865 2.338 0.959; C 0.259 2.693 0.184; C -0.042 2.435 -1.161; C -1.363 1.939 -1.228; C -1.874 1.894 0.081; H -0.955 2.435 2.031; H 1.193 3.078 0.560; H 0.620 2.588 -2.000; H -1.891 1.664 -2.129; H -2.864 1.577 0.368; O 1.115 -0.244 -2.195; H 1.950 -0.678 -1.994; H 0.597 -0.875 -2.702"}}, {"species": "YCp3", "name": "tris(cyclopentadienyl)yttrium", "formula": "C15H15Y", "spin": "singlet", "starts_relaxed": {"by the learned potential": 32, "by DFT, until clearly higher": 1}, "in_PBE0-D3(BJ)": {"bonds_to_the_centre": [{"ligand": "Cp", "count": 3, "binds": "by 5 of its 5 possible donor atoms", "distances_Å": {"Y–C": [2.656, 2.656, 2.673, 2.674, 2.71]}, "sum_of_those_bonds'_orders": 0.99, "ligand's_intrinsic_charge_e": -0.42}], "angles_degrees": {"Cp–Y–Cp": [120]}, "centre's_charge_e": {"intrinsic": 1.26, "Bader": 1.95}, "dipole_moment_D": 0.0, "highest_filled_level_eV": -5.59, "orbital_gap_eV": 4.24, "zero_point_energy_kJ_per_mol": 661.1, "entropy_at_298_K_J_per_mol_K": 484, "strongest_harmonic_infrared_bands_[cm⁻¹,km/mol]": [[229, 22], [281, 79], [793, 476], [804, 174], [1041, 89]], "atoms_Å": "Y 0.000 0.000 0.000; C 0.052 1.535 2.188; C -0.805 2.228 1.315; C -0.048 2.664 0.214; C 1.295 2.279 0.428; C 1.357 1.582 1.646; H -0.228 1.089 3.132; H -1.864 2.375 1.453; H -0.419 3.237 -0.625; H 2.125 2.491 -0.228; H 2.243 1.162 2.096; C -2.144 -0.526 -1.505; C -2.591 0.342 -0.482; C -2.529 -0.355 0.735; C -2.044 -1.657 0.468; C -1.835 -1.766 -0.918; H -2.096 -0.293 -2.560; H -2.926 1.358 -0.619; H -2.809 0.028 1.704; H -1.906 -2.444 1.195; H -1.474 -2.639 -1.436; C 1.263 -2.271 -0.556; C 2.141 -1.571 0.303; C 2.639 -0.459 -0.398; C 2.040 -0.441 -1.670; C 1.200 -1.574 -1.773; H 0.740 -3.185 -0.316; H 2.419 -1.867 1.305; H 3.338 0.268 -0.017; H 2.227 0.284 -2.449; H 0.621 -1.854 -2.639"}}, {"species": "H2O", "name": "water", "formula": "H2O", "smiles": "O", "spin": "singlet"}], "run_times": ["search over shapes, conformers and spins, with the learned potential OrbMol-v2, 3 runs (3 to 34 atoms): 13 to 384 s each on 4 vCPUs (AMD EPYC).", "PBE0-D3(BJ) relaxations and vibrations, in the DFT code, 2 runs (31 to 34 atoms): 228 to 959 s each on 16 vCPUs (AMD EPYC).", "single points in four functionals, with PBE0's charges and bond orders, in the DFT code, 2 runs (31 to 34 atoms): 197 to 549 s each on 16 vCPUs (AMD EPYC).", "PBE0-D3(BJ) relaxations and vibrations, in the DFT code (3 atoms): 7 s on 4 vCPUs (AMD EPYC).", "single points in four functionals, with PBE0's charges and bond orders, in the DFT code (3 atoms): 13 s on 4 vCPUs (AMD EPYC).", "PBE0 single points without and with spin–orbit coupling, in the DFT code, 2 runs (31 to 34 atoms): 23 to 46 s each on 16 vCPUs (AMD EPYC).", "CCSD(T) in a triple-zeta basis, and MP2 in a quadruple-zeta one, in the DFT code, 2 runs (31 to 34 atoms): 110 to 184 s each on one H200.", "PBE0 single points without and with spin–orbit coupling, in the DFT code (3 atoms): 3 s on 4 vCPUs (AMD EPYC).", "CCSD(T) in a triple-zeta basis, and MP2 in a quadruple-zeta one, in the DFT code (3 atoms): 3 s on 4 vCPUs (AMD EPYC).", "PBE0-D3(BJ) single points of the two unrelaxed fragments, in the DFT code (31 atoms): 33 s on 16 vCPUs (AMD EPYC)."]}